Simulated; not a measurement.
{"film": "amorphous Ga–Sn–Zn oxide (Ga:Sn:Zn = 1:2:4)", "defect": "one added H", "series": "Added H atoms in amorphous Ga–Sn–Zn oxide (Ga:Sn:Zn = 1:2:4), from site to site", "method": "Plane-wave PAW DFT in our DFT code, at the one k-point (¼, ¼, ¼) and at the film's own fixed lattice. r²SCAN found the structures, with the middle of a smooth cutoff at 330 eV in the searches and then at 540 eV. HSE06, DD-PBE0 and HISS are single points at those structures, at 510 eV. DD-PBE0 has 1/ε∞ = 0.275 of exact exchange, by the film's calculated ε∞, and HISS is a double range-separated hybrid. An even number of electrons was relaxed without spin, and then tested for a lower magnetic state in r²SCAN, but in the hybrids only at saddles with a narrow gap. \"HSE06, relaxed\" is no single point, but has each structure converged again in HSE06. At each charge DFT relaxed starting structures about the site, and for a full shell that stayed there a learned potential proposed more. The lowest form at the site was taken, which needn't be the lowest in the cell. Where hops were searched, it then settled, step by step, into any lower minimum that it reaches with its electrons kept, either over less than 0.2 eV or, if that minimum is no hop away, by a way no higher than its lowest hop. Values are for the settled form unless they say otherwise. H was searched throughout one sphere, of radius 3.5 Å about an O, so its forms lie at different places. At +1 it's a hydroxyl. At −1 it was searched as H⁻ on metal, and separately as a hydroxyl beside two electrons that metals trap within 4.2 Å of the H, and a level takes the lower of those in each method unless it says otherwise. That second search mostly began by drawing two metals together as the O between them made way, or by making room for a lone pair on any Sn, Sb or Ge. It had no learned potential, hops or settling, so how fast its form arises is unknown, and charge 0 wasn't started from it. A hop moves an O or H by over 1.5 Å to another site, or changes what an H is bonded to. It keeps any trapped electrons at every minimum and saddle on its way, and in r²SCAN has a barrier back of at least 0.15 eV. Its barrier is r²SCAN's highest saddle over the start, with no zero-point energy or correction for images. Where it has several, those within 0.1 eV of that one were tested too, and some lower ones, as where its prefactor is large. Its rate adds the waiting time over any of them that lengthens the wait by a quarter or more in some method. An untested one may still be the slowest. A rate is along that one way, and counts no time in any minimum but the start. A hop's end may fall further. A single hop may be undone, so these aren't the activation energies of diffusion. Climbing-image nudged elastic bands (NEBs) ran towards the likeliest neighbouring minima. A saddle was sought at each hump, and any that converged was relaxed down both sides, until saddles, or NEBs with no hump, joined the two ends, or a few rounds had run. The lowest hops found are given, with each sort of end in turn. Rates are from harmonic transition-state theory with quantum modes and no thermal expansion, times Skodje and Truhlar's tunnelling factor for a parabolic barrier. A prefactor is one saddle's rate divided by exp(−barrier/kT), so it includes the zero-point energy, which the barrier leaves out. Every method's rate has r²SCAN's prefactor, in which any other mode within 15 cm⁻¹ of zero counts as 15. The modes are the whole cell's, at the lower cutoff. Structures and charges are r²SCAN's. A metal counts as bonded to O and to H within 2.35 and 2.2 Å for Ga, 2.6 and 2.35 Å for Sn and 2.5 and 2.25 Å for Zn. A bond to O is broken or made if it passes that by 0.15 Å on both sides. Coordinates are in Å from the O, the vacant site, the H or the middle of two H.", "film's_making": "The film is modelled by 6 cubic and periodic cells of 165 atoms, with no surface and no hydrogen of their own. They're fully oxidised (Ga at +3, Sn at +4, Zn at +2), so no cation dopes them, and they have no carriers. A learned potential cooled each from a melt, at 30 K/ps from 1,900 to 700 K, at no pressure. Its cations began mixed at random, and cells so small can't show whether they would separate. r²SCAN relaxed the cells to zero pressure, though a cube keeps a shear stress, mostly of 1 to 2 GPa, and aged them: it put a vacancy (neutral, and +2) or a proton at each O, or a hydride beside each metal atom, relaxed, undid that and relaxed again, and kept forms that were over 0.04 eV lower with no O–O or metal–metal bond. A wider search can still find lower ones. A sputtered or ALD film isn't made so, and its structure may differ.", "known_errors": "A random sample of defects was repeated, across some tens of amorphous oxides of In or Sn with various other cations. At the same structures, 55 r²SCAN barriers differed in VASP by 0.04 eV (root mean square; 5% of their mean). Against the RPA at the same structures, 227 barriers differed by 14% of their mean in r²SCAN, 8% in HSE06, 7% in DD-PBE0 and 18% in HISS (root mean squares). On average r²SCAN's were 7% lower, and HISS's 7% higher. The following tests are of the same methods in amorphous In–Ga–Zn oxides, and not in this film. At 34 sites r²SCAN's search was repeated with twice the effort and another seed. Of their 50 lowest barriers, 37 stayed within 0.05 eV. The rest moved by a median of 24%, and three several-fold, mostly as the defect began in another form. At the full cutoff and with opposite finite differences, 12 hops' r²SCAN prefactors moved by 0.08 of a decade (root mean square; 20%), but the harmonic approximation itself wasn't tested. Converged again in cells eight times as large, in r²SCAN at the lower cutoff, 61 barriers moved by 0.10 eV (root mean square; 12% of their mean), and most where the defect rearranges the film widely. Nine more had saddles whose filled level lay over r²SCAN's conduction edge or within 0.3 eV of it, and at least four of those ionised. Even with their electrons kept at the defect, the nine fell by 25% on average (17% in HSE06 at those structures), and two by over 75%. ", "lab_check": "Nothing that this method gives for defects in this film has been checked against measurements. Against six measured amorphous oxides with Sn or Mg, HSE06's gaps were on average 31% too narrow, and HISS's and DD-PBE0's 12 and 15% off (root mean squares). What follows is of the same method in oxides of In, Ga and Zn alone. We found no measurement of single hops in a film, or of H⁻'s, so only H⁺'s long-range diffusion was tested. For H⁺ in crystalline In₂O₃, HSE06's diffusivity at 450 °C was 6 times the measured one, within our bar of 30 times, but its activation energy was 44% (0.21 eV) too high, which misses our bar of 25%. In amorphous InGaZnO₄, HSE06's diffusivity (a geometric mean of eight cells) was off from four measured ones by a factor of 12 (from the logarithms' root mean square), within the bar of 30, being about 12 times too low at 100 °C and 19 times too high at 400. Its activation energy was 54% (0.44 eV) over the slope through those four, which misses the bar of 25%, and the other methods' were 46 to 68% over. The search was widened after the first comparison, in which HSE06 had a factor of 14 and 61%. The four are from one study, by way of a later paper's figure, of films rich in H whose ratio we took to be 1:1:1, and don't lie on one line: deuterium's slope up to 200 °C is 0.89 eV, and H's from 300 °C is 1.29. In crystalline ZnO, where we set no bar as measured slopes disagree, HSE06's diffusivity at 300 °C was about 85 times two measured ones, which traps may lower. Models of films' anneals and transistors' drift that were built on like calculations have missed their tests against measurements.", "cell": {"atoms": "Ga10 Sn20 Zn40 O95", "side_Å": 12.61, "film's_density_g/cm³": 5.86}, "site": "cell 2, site 145, an O that was chosen at random, apart from its cell's others", "charges": [{"charge": "+1", "start": {"hydrogen_is": "a hydroxyl", "hydrogen": [{"nearest_O_Å": 0.97, "next_O_Å": 2.12, "between_those_O_Å": 2.65, "nearest_O's_metals": "Sn at 2.01 Å (6 O), Zn at 2.05 Å (5 O)", "Bader_charge_e": 0.6}]}, "search": "18 relaxations at neighbouring places, 50 NEBs and 65 saddles", "hops": [{"hop": "the proton moves to another O", "saddles_on_the_way": 1, "H_moves_Å": [2.72], "film's_change": {"furthest_move": "Zn by 0.47 Å", "bonds_made": "1 Ga–O"}, "saddle": {"its_unstable_mode_moves_most": "H", "hydrogen": [{"nearest_O_Å": 0.975, "next_O_Å": 2.03, "between_those_O_Å": 2.81, "nearest_O's_metals": "Zn at 1.95 Å (4 O), Sn at 2.02 Å (5 O)", "Bader_charge_e": 0.59}], "atoms_within_3.5_Å_of_the_moving_H_xyz": "H 0.00 0.00 0.00; O -0.66 0.32 0.64; O 1.64 0.76 -0.92; Zn 1.95 -0.54 0.40; O 0.64 -1.91 -0.47; Zn -1.90 1.18 -0.60; Zn -0.63 -1.42 -1.84; Sn 0.21 1.02 2.32; O 1.52 -0.52 2.41; O -1.98 0.03 -2.19; O -1.13 2.81 -1.43; O 0.54 -0.86 -3.31; O -1.09 2.57 2.05", "imaginary_wavenumber_cm⁻¹": 584}, "end": {"hydrogen_is": "a hydroxyl", "hydrogen": [{"nearest_O_Å": 0.994, "next_O_Å": 1.69, "between_those_O_Å": 2.6, "nearest_O's_metals": "Zn at 1.96 Å (4 O), Sn at 2.02 Å (5 O)", "Bader_charge_e": 0.63}]}, "end_over_the_start_eV": {"r²SCAN": 0.44, "HSE06": 0.49, "DD-PBE0": 0.52, "HISS": 0.6, "HSE06, relaxed": 0.49}, "barrier_eV": {"r²SCAN": 0.88, "HSE06": 0.93, "DD-PBE0": 0.94, "HISS": 0.98, "HSE06, relaxed": 0.94}, "barrier's_range_across_methods": {"eV": 0.1, "percent_of_their_mean": 11}, "zero-point_change_eV": -0.02, "rates": {"100 °C": {"prefactor_THz": 21.0, "log10_of_the_rate_per_second": {"r²SCAN": 1.5, "HSE06": 0.8, "DD-PBE0": 0.6, "HISS": 0.1, "HSE06, relaxed": 0.7}, "range_in_decades": 1.4, "H's_rate_over_D's": 1.5}, "250 °C": {"prefactor_THz": 19.0, "log10_of_the_rate_per_second": {"r²SCAN": 4.8, "HSE06": 4.3, "DD-PBE0": 4.2, "HISS": 3.8, "HSE06, relaxed": 4.2}, "range_in_decades": 1.0, "H's_rate_over_D's": 1.4}, "400 °C": {"prefactor_THz": 18.0, "log10_of_the_rate_per_second": {"r²SCAN": 6.7, "HSE06": 6.3, "DD-PBE0": 6.2, "HISS": 5.9, "HSE06, relaxed": 6.2}, "range_in_decades": 0.8, "H's_rate_over_D's": 1.4}}}, {"hop": "the proton moves to another O", "saddles_on_the_way": 2, "H_moves_Å": [3.65], "film's_change": {"furthest_move": "O by 0.45 Å", "bonds_made": "1 Ga–O"}, "saddle": {"its_unstable_mode_moves_most": "H", "hydrogen": [{"nearest_O_Å": 1.136, "next_O_Å": 1.35, "between_those_O_Å": 2.44, "nearest_O's_metals": "Ga at 2.06 Å (5 O), Sn at 2.09 Å (6 O), Sn at 2.09 Å (6 O)", "Bader_charge_e": 0.6}], "atoms_within_3.5_Å_of_the_moving_H_xyz": "H 0.00 0.00 0.00; O 1.13 0.06 0.04; O -1.27 0.47 0.05; Ga 0.55 2.04 0.06; O -0.17 -1.09 -2.13; Sn 1.13 -0.31 2.10; O -0.41 -1.69 1.69; O 0.30 1.52 -1.87; O 0.31 1.52 1.88; Sn -1.55 0.47 -1.88; Sn 1.68 -0.08 -1.98; Zn -2.18 -0.60 1.40; Zn -1.31 -3.00 0.48; O 2.38 -1.91 1.66", "imaginary_wavenumber_cm⁻¹": 568}, "end": {"hydrogen_is": "a hydroxyl", "hydrogen": [{"nearest_O_Å": 0.983, "next_O_Å": 2.04, "between_those_O_Å": 2.69, "nearest_O's_metals": "Sn at 2.12 Å (6 O), Sn at 2.14 Å (6 O), Ga at 2.14 Å (6 O)", "Bader_charge_e": 0.6}]}, "end_over_the_start_eV": {"r²SCAN": 0.79, "HSE06": 0.84, "DD-PBE0": 0.86, "HISS": 0.96, "HSE06, relaxed": 0.85}, "barrier_eV": {"r²SCAN": 1.02, "HSE06": 1.05, "DD-PBE0": 1.07, "HISS": 1.18, "HSE06, relaxed": 1.06}, "barrier's_range_across_methods": {"eV": 0.16, "percent_of_their_mean": 14}, "zero-point_change_eV": -0.1, "rates": {"100 °C": {"prefactor_THz": 45.0, "log10_of_the_rate_per_second": {"r²SCAN": -0.1, "HSE06": -0.6, "DD-PBE0": -0.9, "HISS": -2.2, "HSE06, relaxed": -0.7}, "range_in_decades": 2.1, "H's_rate_over_D's": 2.9}, "250 °C": {"prefactor_THz": 18.0, "log10_of_the_rate_per_second": {"r²SCAN": 3.4, "HSE06": 3.1, "DD-PBE0": 2.9, "HISS": 1.9, "HSE06, relaxed": 3.0}, "range_in_decades": 1.5, "H's_rate_over_D's": 2.3}, "400 °C": {"prefactor_THz": 11.0, "log10_of_the_rate_per_second": {"r²SCAN": 5.4, "HSE06": 5.1, "DD-PBE0": 5.0, "HISS": 4.2, "HSE06, relaxed": 5.1}, "range_in_decades": 1.2, "H's_rate_over_D's": 1.9}}}, {"hop": "the proton moves to another O", "saddles_on_the_way": 2, "H_moves_Å": [3.68], "film's_change": {"furthest_move": "O by 0.40 Å", "bonds_made": "1 Ga–O"}, "saddle": {"its_unstable_mode_moves_most": "H", "hydrogen": [{"nearest_O_Å": 1.102, "next_O_Å": 1.41, "between_those_O_Å": 2.43, "nearest_O's_metals": "Zn at 2.05 Å (5 O), Sn at 2.17 Å (6 O), Zn at 2.17 Å (4 O), Zn at 2.26 Å (5 O)", "Bader_charge_e": 0.61}], "atoms_within_3.5_Å_of_the_moving_H_xyz": "H 0.00 0.00 0.00; O 0.26 -0.76 0.76; O -0.76 1.10 -0.44; Zn -1.83 0.10 0.86; Sn 1.89 0.51 1.44; Zn -0.70 -2.35 -0.10; O 2.25 1.03 -0.50; O 0.48 -0.44 -2.53; O 0.92 2.25 1.31; Sn -0.89 1.11 -2.38; O -2.47 -1.40 -0.12; Ga 1.22 2.67 -0.52; Zn 1.41 -2.36 1.67; O 0.90 2.17 -2.42; O -1.59 0.14 2.99; O 3.01 -1.18 1.10; Sn 2.33 0.62 -2.47", "imaginary_wavenumber_cm⁻¹": 315}, "end": {"hydrogen_is": "a hydroxyl", "hydrogen": [{"nearest_O_Å": 0.984, "next_O_Å": 2.18, "between_those_O_Å": 3.11, "nearest_O's_metals": "Zn at 2.11 Å (5 O), Zn at 2.15 Å (4 O), Zn at 2.18 Å (5 O), Sn at 2.28 Å (6 O)", "Bader_charge_e": 0.6}]}, "end_over_the_start_eV": {"r²SCAN": 0.76, "HSE06": 0.77, "DD-PBE0": 0.78, "HISS": 0.81, "HSE06, relaxed": 0.77}, "barrier_eV": {"r²SCAN": 1.14, "HSE06": 1.13, "DD-PBE0": 1.13, "HISS": 1.15, "HSE06, relaxed": 1.13}, "barrier's_range_across_methods": {"eV": 0.02, "percent_of_their_mean": 2}, "zero-point_change_eV": -0.08, "rates": {"100 °C": {"prefactor_THz": 120.0, "log10_of_the_rate_per_second": {"r²SCAN": -1.3, "HSE06": -1.1, "DD-PBE0": -1.2, "HISS": -1.4, "HSE06, relaxed": -1.2}, "range_in_decades": 0.3, "H's_rate_over_D's": 2.5}, "250 °C": {"prefactor_THz": 56.0, "log10_of_the_rate_per_second": {"r²SCAN": 2.8, "HSE06": 2.9, "DD-PBE0": 2.9, "HISS": 2.7, "HSE06, relaxed": 2.9}, "range_in_decades": 0.2, "H's_rate_over_D's": 2.0}, "400 °C": {"prefactor_THz": 36.0, "log10_of_the_rate_per_second": {"r²SCAN": 5.0, "HSE06": 5.1, "DD-PBE0": 5.1, "HISS": 5.0, "HSE06, relaxed": 5.1}, "range_in_decades": 0.2, "H's_rate_over_D's": 1.7}}}]}, {"charge": "−1", "start": {"hydrogen_is": "H on metal", "hydrogen": [{"nearest_O_Å": 2.625, "its_metals": "Sn at 1.80 Å (5 O), Zn at 1.86 Å (3 O)", "Bader_charge_e": -0.43}]}, "search": "43 relaxations at neighbouring places, 15 NEBs and 21 saddles", "ionising": "It can give electrons to the conduction band, as it becomes a hydroxyl. In r²SCAN the lowest such way found has its top 1.20 eV over the start. That is only an upper bound, and has no rate, since the band lies well over its true edge at this k-point.", "hops": [{"hop": "from H on metal to a hydroxyl", "saddles_on_the_way": 1, "H_moves_Å": [2.57], "film's_change": {"furthest_move": "Sn by 0.77 Å", "move_over_0.5_Å": "1 Sn, 3 Zn and 2 O", "bonds_broken": "1 Sn–O and 2 Zn–O", "bonds_made": "1 Ga–O, 1 Sn–O and 6 Zn–O"}, "saddle": {"its_unstable_mode_moves_most": "H", "hydrogen": [{"nearest_O_Å": 1.524, "its_metals": "Sn at 1.79 Å (5 O), Zn at 2.16 Å (4 O)", "Bader_charge_e": -0.07}], "atoms_within_3.5_Å_of_the_moving_H_xyz": "H 0.00 0.00 0.00; O -1.03 -0.54 0.98; Sn 1.55 0.82 -0.38; Zn -0.76 -2.01 -0.25; Zn -0.54 0.81 2.24; Zn -2.50 0.69 0.34; O 1.17 1.93 1.42; O 1.08 -2.55 -0.34; O -2.47 -0.10 -1.46; O 2.81 -0.20 1.08; O -1.58 2.28 1.30; O 1.36 2.06 -2.00; O 2.54 -0.43 -2.02; Ga -1.68 1.01 -2.69; O -0.25 0.16 -3.45", "imaginary_wavenumber_cm⁻¹": 647}, "end": {"hydrogen_is": "a hydroxyl", "hydrogen": [{"nearest_O_Å": 0.975, "next_O_Å": 1.99, "between_those_O_Å": 2.96, "nearest_O's_metals": "Zn at 2.02 Å (5 O), Zn at 2.12 Å (5 O), Sn at 2.48 Å (6 O)", "Bader_charge_e": 0.58}], "trapped_electrons": {"of_the_highest_filled_level": "Sn with 5 O has 28% (and gains 1.00 e), Zn with 5 O has 7% (and gains 0.06 e)", "closest_of_those_metals": "Sn–Zn at 3.03 Å, against 3.42 in the perfect film"}}, "end_over_the_start_eV": {"r²SCAN": 0.05, "HSE06": 0.07, "DD-PBE0": 0.11, "HISS": 0.37, "HSE06, relaxed": 0.05}, "barrier_eV": {"r²SCAN": 1.14, "HSE06": 1.22, "DD-PBE0": 1.26, "HISS": 1.48, "HSE06, relaxed": 1.21}, "barrier's_range_across_methods": {"eV": 0.34, "percent_of_their_mean": 27}, "zero-point_change_eV": -0.09, "rates": {"100 °C": {"prefactor_THz": 200.0, "log10_of_the_rate_per_second": {"HSE06": -2.1, "DD-PBE0": -2.7, "HISS": -5.7, "HSE06, relaxed": -2.0}, "range_in_decades": 3.7, "H's_rate_over_D's": 1.7}, "250 °C": {"prefactor_THz": 110.0, "log10_of_the_rate_per_second": {"HSE06": 2.3, "DD-PBE0": 1.9, "HISS": -0.2, "HSE06, relaxed": 2.4}, "range_in_decades": 2.6, "H's_rate_over_D's": 1.5}, "400 °C": {"prefactor_THz": 83.0, "log10_of_the_rate_per_second": {"HSE06": 4.8, "DD-PBE0": 4.5, "HISS": 2.8, "HSE06, relaxed": 4.9}, "range_in_decades": 2.0, "H's_rate_over_D's": 1.4}}, "notes": ["At the saddle, in r²SCAN, the highest filled level lies over the conduction edge or within 0.3 eV of it, so in a larger cell the band may take its electrons.", "At the end, in r²SCAN, the highest filled level lies over the conduction edge or within 0.3 eV of it, so in a larger cell the band may take its electrons."]}, {"hop": "H moves among the metals", "saddles_on_the_way": 2, "H_moves_Å": [2.66], "film's_change": {"furthest_move": "O by 2.64 Å", "move_over_0.5_Å": "3 O, 4 Zn and 1 Sn", "bonds_broken": "2 Sn–O and 3 Zn–O", "bonds_made": "1 Ga–O, 2 Sn–O and 4 Zn–O"}, "saddle": {"its_unstable_mode_moves_most": "H", "hydrogen": [{"nearest_O_Å": 2.329, "its_metals": "Zn at 1.76 Å (4 O), Zn at 2.05 Å (4 O), Sn at 2.25 Å (6 O)", "Bader_charge_e": -0.44}], "atoms_within_3.5_Å_of_the_moving_H_xyz": "H 0.00 0.00 0.00; Zn -0.97 -0.91 1.15; Zn -0.75 -0.81 -1.73; Sn 0.97 1.47 1.39; O -0.75 1.09 -1.91; O 2.32 0.48 -0.13; O 0.72 -1.82 1.47; O -0.86 0.80 2.15; O -1.87 -1.88 -0.46; O 0.76 2.73 -0.16; Ga 2.44 -1.45 0.66; Ga -2.13 1.88 -1.04; O -2.92 0.79 0.21; Zn 2.10 2.07 -1.43", "imaginary_wavenumber_cm⁻¹": 279}, "end": {"hydrogen_is": "H on metal", "hydrogen": [{"nearest_O_Å": 2.338, "its_metals": "Zn at 1.61 Å (4 O), Zn at 1.81 Å (4 O)", "Bader_charge_e": -0.42}]}, "end_over_the_start_eV": {"r²SCAN": 1.0, "HSE06": 1.04, "DD-PBE0": 1.06, "HISS": 1.17, "HSE06, relaxed": 1.03}, "barrier_eV": {"r²SCAN": 1.36, "HSE06": 1.46, "DD-PBE0": 1.5, "HISS": 1.74, "HSE06, relaxed": 1.45}, "barrier's_range_across_methods": {"eV": 0.38, "percent_of_their_mean": 25}, "zero-point_change_eV": -0.09, "other_saddles_that_slow_it": [{"over_r²SCAN's_highest_eV": {"r²SCAN": -0.23, "HSE06": -0.27, "DD-PBE0": -0.29, "HISS": -0.39}, "imaginary_wavenumber_cm⁻¹": 127, "zero-point_change_eV": -0.03, "prefactor_THz": {"100 °C": 5.0, "250 °C": 4.6, "400 °C": 4.5}}], "rates": {"100 °C": {"prefactor_THz": 270.0, "log10_of_the_rate_per_second": {"r²SCAN": -4.0, "HSE06": -5.3, "DD-PBE0": -5.8, "HISS": -9.1, "HSE06, relaxed": -5.2}, "range_in_decades": 5.1, "H's_rate_over_D's": 1.3}, "250 °C": {"prefactor_THz": 170.0, "log10_of_the_rate_per_second": {"r²SCAN": 1.0, "HSE06": 0.1, "DD-PBE0": -0.2, "HISS": -2.6, "HSE06, relaxed": 0.2}, "range_in_decades": 3.6, "H's_rate_over_D's": 1.2}, "400 °C": {"prefactor_THz": 140.0, "log10_of_the_rate_per_second": {"r²SCAN": 3.7, "HSE06": 3.1, "DD-PBE0": 2.8, "HISS": 1.1, "HSE06, relaxed": 3.2}, "range_in_decades": 2.6, "H's_rate_over_D's": 1.1}}, "notes": ["At the end, in r²SCAN, the highest filled level lies over the conduction edge or within 0.3 eV of it, so in a larger cell the band may take its electrons.", "Its rates, and H's over D's (in r²SCAN), count the other saddle given too, while the barrier and the prefactor beside them are those of r²SCAN's highest alone. A height over it is from single points at both saddles, as the search left them, with spin tested only at a narrow gap. Relaxed HSE06 takes HSE06's."]}]}], "note_on_the_runs": "A run of rough relaxations has up to four, with the time of all and the steps of the longest.", "run_times": ["rough r²SCAN relaxations of a search, in our DFT code, 17 runs (166 atoms): 171 to 1,844 s each on 4 vCPUs (AMD EPYC, Intel Xeon).", "rough r²SCAN bands, with their saddles and descents, in our DFT code, 65 runs (166 atoms): 170 to 10,642 s each on 4 vCPUs (AMD EPYC, Intel Xeon).", "r²SCAN saddle search and single point, in our DFT code, 6 runs (166 atoms): 256 to 809 s each on 8 vCPUs (AMD EPYC, Intel Xeon).", "single points in HSE06, DD-PBE0, HISS, with the search for lower states, in our DFT code, 8 runs (166 atoms): 613 to 2,238 s each on 16 vCPUs (AMD EPYC, Intel Xeon).", "HSE06 saddle search and single point, in our DFT code, 5 runs (166 atoms): 621 to 2,313 s each on 16 vCPUs (AMD EPYC, Intel Xeon).", "r²SCAN relaxation and single point, in our DFT code, 5 runs (166 atoms): 439 to 789 s each on 8 vCPUs (Intel Xeon).", "HSE06 relaxation and single point, in our DFT code, 5 runs (166 atoms): 644 to 1,454 s each on 16 vCPUs (Intel Xeon).", "the whole cell's rough r²SCAN force constants, by finite differences, in our DFT code, 8 runs (166 atoms): 177 to 252 s each on one H100.", "single points in HSE06, DD-PBE0, HISS, with the search for lower states, in our DFT code, 2 runs (166 atoms): 1,462 to 1,762 s each on 32 vCPUs (AMD EPYC).", "single points in r²SCAN, HSE06, DD-PBE0, HISS, with the search for lower states, in our DFT code, 3 runs (166 atoms): 45 to 124 s each on one H100."]}